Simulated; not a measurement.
{"formula": "Tb2Fe2Si2C", "space_group": "C2/m", "property": "magnetic ground state among collinear orders", "method": {"name": "r²SCAN", "program": "our DFT code", "known_error": "On metals of V to Ni other than oxides and halides in our tests, it told rightly whether a magnet has a net moment or is an antiferromagnet in 82 of 96, made strong magnets' net moments 14% too large on average, and gave moments to 13 of 22 that have no magnetic order. Its competing phases and elements may have used one too. Put on one zero, their energies agreed within 0.13 meV per atom in nine of ten, but about one magnetic run in fifty ended in another state."}, "notes": ["The moments are spins alone, and a site's is that within a sphere whose radius is about 0.4 of its atom's shortest bond.", "Tb is calculated as trivalent, with its 4f electrons held in the core, so their moment and levels are left out. Its PAW file is pslibrary's, regenerated with an added f projector that was set by agreement with VASP.", "r²SCAN can give a metal moments that are too large, or that the real one lacks, and can choose the wrong order."], "caution": "Some of these results are doubtful; see the notes after them.", "structure": {"cell": {"a": 10.725, "b": 3.949, "c": 6.829, "beta": 130.26}, "sites": [["Tb", "4i", 0.4415, 0, 0.7073], ["Fe", "4i", 0.2005, 0, 0.0974], ["Si", "4i", 0.1602, 0, 0.7155], ["C", "2a", 0, 0, 0]], "relaxed_in": "r²SCAN", "starting_structure": "a calculated one from the Materials Project"}, "values": {"magnetic_order_without_4f_moments": "antiferromagnetic", "kind_of_order_is_decided_in_this_method": true, "net_moment_without_4f_moments_μB_per_formula_unit": 0.0, "site_moments_without_4f_moments_μB": {"Fe": [1.48, -1.48]}, "list_of_orders": [{"order": "the ground state's order (spins opposed in half of the Fe–Fe pairs at 2.94 Å, all at 3.59 Å and none at 5.08 Å)", "energy_meV_per_magnetic_atom": -79}, {"order": "spins opposed in half of the Fe–Fe pairs at 2.94 Å, all at 3.59 Å and all at 5.08 Å", "energy_meV_per_magnetic_atom": -59}, {"order": "spins opposed in all of the Fe–Fe pairs at 2.94 Å, all at 3.59 Å and none at 5.08 Å", "energy_meV_per_magnetic_atom": -53}, {"order": "spins opposed in all of the Fe–Fe pairs at 2.94 Å, all at 3.59 Å and all at 5.08 Å", "energy_meV_per_magnetic_atom": -49}, {"order": "no moments", "energy_meV_per_magnetic_atom": 0}]}, "ground_state": {"method": "r²SCAN", "program": "our DFT code", "energy_above_hull_meV_per_atom": 0}, "notes_on_the_results": {"notes": ["By their coarse meshes of k-points, the list's energies can be several meV off.", "Learned potentials relaxed some other structures of this formula and put them higher, and DFT didn't calculate them, so one may still be lower.", "Spins are opposed in half of the Fe–Fe pairs at 2.94 Å and in all at 3.59 Å. The spins form alternating (112) layers, 1.9 Å apart.", "This is the lowest state found from 27 collinear starts. The list's distances and energies, per Fe, are from rougher runs with fewer k-points, on one structure close to the final one. With the two compared states relaxed and with the full k-points, this state lies 43 meV per Fe below the state without moments. The list leaves out further states, from −21 up.", "In its magnetic order, a distortion shifts atoms by up to 0.02 Å, which is averaged out in the structure that is given."]}}